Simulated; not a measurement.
{"formula": "Co6Ge2Si", "space_group": "Amm2", "property": "orbital make-up of the electronic states", "method": {"name": "r²SCAN, with Löwdin's projections of the states", "program": "our DFT code", "known_error": "In our tests on 61 crystals, our DFT code and VASP agreed within 0.05 eV on a centre and 1 point on a share nine times in ten, but another choice of orbitals often changes a share by 10 to 60% of itself, and typically moves a centre by 0.1 eV, or by 0.3 for an early metal's d and 0.7 for a metal's p."}, "notes": ["Our DFT code projects the states on free atoms' orbitals, made orthogonal by Löwdin's method, and our own script averages over energy, so counts and shares are approximate.", "A shell's centre is the mean energy of the middle 80% of its filled states, over all its element's atoms, and its marks are the means around their 10% and 90% points. Its count includes its share of the bonds, so a formally empty shell has one too.", "Energies are from the Fermi level, and states are counted down to −12 eV, or −17 for Ge 4s, Ge 4p and Si 3p. A shell may have gaps between its marks, so its centre is a mean and needn't be a level. Weight in a distant band can pull a mark far out, and the centre too.", "Densities of states are of both spins, and are converged to about 5%, except beside narrow peaks and in dips. Those at the Fermi level are averaged over about 0.1 eV, so beside a steep edge they take in its tail.", "The rest of the states lies in shells that aren't named, such as most elements' outer s, or in no orbital, as between the atoms. Most metals' empty p shells aren't projected on, so their neighbours' counts and shares take in part of that weight.", "The remaining notes are on the crystal's structure and ground state.", "r²SCAN puts the magnetic metals Cr, Fe and Co too low in energy beside many of their compounds, so one that has been made can seem unstable, most of all where that element is among its competing phases.", "r²SCAN can give a metal moments that are too large, or that the real one lacks, and can choose the wrong order."], "caution": "The crystal's structure or ground state is in some doubt; see the notes after the results.", "structure": {"cell": {"a": 2.722, "b": 11.279, "c": 6.668}, "sites": [["Co", "2a", 0, 0, 0], ["Co", "2b", 0.5, 0, 0.3145], ["Co", "4d", 0, 0.1255, 0.5405], ["Co", "4e", 0.5, 0.1831, 0.8803], ["Ge", "4d", 0, 0.1796, 0.1881], ["Si", "2b", 0.5, 0, 0.7184]], "relaxed_in": "r²SCAN", "starting_structure": "a calculated one from the Open Quantum Materials Database"}, "values": {"filled_shells": {"Co 3d": {"electrons_per_atom": 7.9, "centre_eV": -2.33, "lower_mark_eV": -4.6, "upper_mark_eV": -0.7}, "Ge 4s": {"electrons_per_atom": 1.4, "centre_eV": -10.0, "lower_mark_eV": -12.3, "upper_mark_eV": -4.8}, "Ge 4p": {"electrons_per_atom": 3.1, "centre_eV": -4.79, "lower_mark_eV": -8.3, "upper_mark_eV": -1.8}, "Si 3p": {"electrons_per_atom": 3.1, "centre_eV": -5.01, "lower_mark_eV": -8.2, "upper_mark_eV": -1.9}}, "states_at_the_fermi_level_per_eV_per_atom": 0.44, "mean_states_per_eV_per_atom_in_ranges_from_the_fermi_level": {"−1.5 to 0 eV": 1.14, "−0.3 to 0 eV": 0.65, "0 to 0.3 eV": 0.55, "0 to 1.5 eV": 0.64}, "shares_at_the_fermi_level_percent": {"Co 3d": 87, "Ge 4p": 5, "Si 3p": 3, "Ge 4s": 1, "the rest": 4}, "states_at_the_fermi_level_per_eV_per_atom_of_its_element": {"Co 3d": 0.57, "Ge 4s": 0.021, "Ge 4p": 0.097, "Si 3p": 0.13}}, "ground_state": {"method": "r²SCAN", "program": "our DFT code", "energy_above_hull_meV_per_atom": 99, "magnetic_order": "antiferromagnetic", "kind_of_order_is_decided_in_this_method": false}, "notes_on_the_results": {"notes": ["Within 1.5 eV of the Fermi level the density of states, per eV and atom and averaged over about 0.1 eV, is highest (1.48) at −1.30 eV. Within 1.5 eV of the Fermi level it is lowest (0.33) at +1.35 eV.", "The remaining notes are on the crystal's structure and ground state.", "The crystal's relaxation began in space group P-62m with 9 atoms in the primitive cell, and didn't keep that symmetry.", "The magnetic order is undecided, since the lowest states are too close to rank with confidence."]}, "run_times": {"this_property": ["Our DFT code, r²SCAN single point with density of states (18 atoms, 312 k-points, 1,440-point k-mesh for the density of states, spin-polarised): 3.5 min on 16 vCPUs (AMD EPYC)."]}}